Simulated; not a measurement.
{"title": "A matched pair for the selective deposition of Mo: Mo(cht)(CO)₃, with AcOH as the inhibitor, on Mo(110) and on Si₃N₄", "precursor": "Mo(cht)(CO)₃ [tricarbonyl(cycloheptatriene)molybdenum]", "inhibitor": "AcOH [acetic acid]", "co-reactant": "H₂ [hydrogen]", "series": ["Selective deposition: each precursor, after AcOH [acetic acid], on two surfaces. The first is bare Mo(110), and the second is amorphous Si₃N₄ with 4.3 NH₂ and 4.3 NH per nm²", "Selective deposition: Mo(cht)(CO)₃ [tricarbonyl(cycloheptatriene)molybdenum], after each inhibitor, on two surfaces. The first is bare Mo(110), and the second is amorphous Si₃N₄ with 4.3 NH₂ and 4.3 NH per nm²"], "method": "Plane-wave PAW DFT, on periodic slabs. Learned potentials quenched any glass and proposed the poses and paths, and r²SCAN+rVV10 refined the lowest, so it gives the structures, bond lengths and charges. The other functionals' energies are single points on those structures, with hybrids only where the slab has a gap. A lower pose or path may exist, and only a few sorts of first reaction were searched. On a layer those were up to three sorts at what is left of the surface, and one attack on the inhibitor.", "known_errors": "Such calculations failed our test of whether they predict a measured selectivity. A kinetic rule, which we fixed beforehand, turned their energies into a call of growth on one surface, on the other, or with no selectivity. It was right for 22 of 50 published cases (44%), where always saying “no selectivity” is right for 25. Of the 25 selective cases it got 6 and had 3 backwards, and it called 9 of the other 25 selective. Where all the functionals agreed it was right for 19 of 38. On 24 further cases it got 11, as does that same guess. This tests the slabs, the energies and that rule together, and says nothing of any one energy's accuracy. The simpler comparisons of rates that are given here weren't tested themselves, and neither they nor the methods' agreement should be read as a forecast of whether or where a film grows. Each surface is one small, ideal patch, which is taken to stay as it is. A rate is that of the most reactive site that was found, however scarce, so a face with few such sites can seem as reactive as one with many. Steps, grain boundaries, dirt, later reactions, the precursor's decomposition in the gas and the growth of nuclei are left out, so a ratio of first steps' rates isn't a film's selectivity. This method's transition states missed our check against measurements: r²SCAN+rVV10 put 18 of 19, mostly of small molecules on silicon and metals, lower against the gas than experiments do, and was off by 0.38 eV on average (76% of their mean size, or 3.7 decades in a rate at 250 °C), and rev-vdW-DF2 by 0.30 eV (59%). A second check judged r²SCAN+rVV10's mean errors by pass marks that we fixed beforehand. Its measurements are mostly of small molecules, and its desorptions mostly of weakly bound ones, near 200 K. The 55 free-energy barriers to desorption from metals were 22% off, mostly too high, which passes, but is no better than guessing one value for all (rev-vdW-DF2 was 30% off, mostly too low, and misses). Without Au and Ag r²SCAN+rVV10's error is 32%, which would miss. The 31 on bare oxides and graphite were 18% off, which passes (rev-vdW-DF2 was 29% off, and misses). The 20 prefactors of desorption were 1.5 decades off, mostly too high, which only just passes, but is no better than guessing one value for all. The 16 free-energy barriers to a first reaction on metals were 26% off, mostly too low, which misses (rev-vdW-DF2 was 26% off, mostly too low, and misses). The 14 free-energy barriers to a layer's decomposition on metals were 51% off, mostly too high, which misses, and is no better than guessing one value for all (rev-vdW-DF2 was 50% off, and misses). The worst was four times too high, in a perfect layer that left its fragments no free site, and 3 more layers gave no value. The 10 chances that a precursor reacts at a collision were 4.2 decades off, too high in 8, which misses, and is no better than guessing one value for all (rev-vdW-DF2 was 4.0 decades off, too high in 8, and misses). About half of those references are our estimates from the dose that saturates a face, whereas the calculation is for its best site. The 12 chances that H₂ or CH₄ reacts at a collision with a metal were 1.6 decades off, too high in 12, which passes (rev-vdW-DF2 was 1.0 decades off, too high in 10, and passes). The 43 full layers' densities were 27% off, which misses. On metals the outcome was right for 42 of 43 molecules that react on heating, and 18 of 27 that leave whole, which misses. Another 5 of its slowest cases hadn't ended. No rate was checked for a precursor of Mo, Ru or Hf, on a native oxide, or for any precursor on a layer. The Si₃N₄ slab isn't in its lowest form. The values here count from the slab as it was prepared, unless they say otherwise.", "definitions": "Energies are electronic ones, in eV, with no zero-point term. A binding energy, a top and a reaction energy count from the surface and the molecule apart, and are negative where they lie lower. A reaction's top is its highest saddle, or what stands in for one, and its products may lie higher still. Its barrier is that top above the whole molecule's bound state, as it's given. No barrier was searched between that state and the gas or a path's start, so the desorption barrier is taken as the binding's size. A reaction's values are those of the site where its path was followed, and its product may lie lower at another. A table of the fastest reaction's rates takes each method's own fastest at each temperature. But on a layer each reaction's way in from the gas was followed too, and gives the top where it's the harder step. A layer's loss counts from the intact layer, with any co-reactant apart. It's that of one of the better-held molecules, so a weaker one may go sooner, and the last ones later. A method that has no value for it is given r²SCAN+rVV10's in the fates. Those and the uptakes are a freshly dosed layer's, before any co-reactant. A star marks what is bound to the surface, and ·H a molecule or ligand that has taken up a hydrogen.", "rates": {"about": "Rates are by transition-state theory, from each named method's energies on r²SCAN+rVV10's structures, with a value for each temperature. The spread is the range of the methods' logarithms. rev-vdW-DF2 and optB88-vdW are close kin, so their agreement shows little. Gases are ideal, with their translation, rigid rotation, symmetry number and spin. Calculated vibrations are r²SCAN+rVV10's harmonic ones, of the whole molecule and of the surface's light atoms that it engages. A small imaginary one counts as real, and any under 50 cm⁻¹ is raised to that. Estimated vibrations come from a rule of ours, which turns a gas's rigid motions into soft vibrations and is fitted to calculated ones, so their prefactors are only typical ones. On 919 calculated states, most of them outside that fit, it misses the free energy's thermal part by 12% on average (about 13-fold in a rate at 280 °C), and by far more with bulky ligands, so it's shifted to match a like calculated state where there is one. For a bulky precursor that is bonded or reacting on an insulator's layer, that shift instead comes from fits of ours to how tightly its structure is held, made on about 4,000 calculated states. With each face left out in turn, they miss those states' thermal part by 5% on average (about threefold in a rate at 250 °C). They're less sure in the most crowded states, and at a top that is no saddle. On a conductor's layer the same fits are used, and are less sure, since they were made on insulators. They're corrected there by half of their mean miss on the clean face, for that precursor or else for others. Every site is taken to cover 0.2 nm², to match the calculated one, to ignore its neighbours and to trap each molecule that strikes it while it's empty. Desorption follows from that by detailed balance. “At once” marks a constant over kT/h, about 10¹³ s⁻¹, where this theory fails and no spread is given. A reaction's rate is how fast an unreacted site is converted for good, if that were its only reaction. A product can fall back until its by-product leaves, or until a further step uses it up, which is assumed to take a second. Only the time that a site spends unreacted is counted, so a rate can exceed that step's. A layer's group that leaves as a molecule counts as lost only once it's in the gas. An H atom that splits off an arriving molecule on a metal is assumed not to return. The rate includes the wait for a molecule, so it can't exceed the collisions, and methods that all reach that limit may still differ on the barrier. Tunnelling, other conformers and a weakly bound molecule's free gliding are left out, so the spread isn't the whole error. These are single steps on an ideal face, and not rates of growth.", "celsius": [150, 250, 350], "pressures_Pa": {"precursor": 10, "inhibitor": 100, "co-reactant": 100}}, "surfaces": {"Mo(110)": {"is": "bare Mo(110)", "work_function_eV": {"r²SCAN+rVV10": 4.74}}, "Si₃N₄": {"is": "amorphous Si₃N₄ with 4.3 NH₂ and 4.3 NH per nm²", "note": "This is one patch of 1.2 nm² of one glass, whose sites differ from each other and from other patches'. Its top has tetrahedra that share an edge, which may be unusually reactive.", "slab's_band_edges_from_the_vacuum_eV": {"r²SCAN+rVV10": {"highest_filled": -4.53, "lowest_empty": -0.76}, "HSE06-D3(BJ)": {"highest_filled": -5.15, "lowest_empty": -0.75}}}}, "precursor_on_the_clean_surfaces": {"Mo(110)": {"cell": "1.12 nm², 64 atoms before the gas, 3×3 k-points and 540 eV", "doubts": ["Some of these results are doubtful; see the notes after them."], "whole_molecule": {"held_by": "4 bonds between its Mo and the face's Mo, 10 bonds between its C and the face's Mo and 4 bonds between its O and the face's Mo", "shortest_distances_Å": {"its Mo to the face's Mo": 2.72, "its C to the face's Mo": 2.2, "its O to the face's Mo": 2.12}, "its_most_stretched_bond": "Mo–C, by 48%", "bader_charge_of_the_bound_molecule_e": -2.9, "binding_energy_eV": {"r²SCAN+rVV10": -5.95, "rev-vdW-DF2": -5.33, "optB88-vdW": -4.95, "spread": "1.00 eV (17%)"}, "vibrations": "calculated", "desorption": {"log10_prefactor_per_second_at_250_C": 20.7, "log10_rate_constant_per_second": {"r²SCAN+rVV10": [-52.1, -38.1, -28.7], "rev-vdW-DF2": [-44.7, -32.1, -23.7], "optB88-vdW": [-40.2, -28.5, -20.6], "spread": [11.9, 9.6, 8.1]}}}, "fastest_reaction_by_r²SCAN+rVV10_at_250_C": {"equation": "Mo(cht)(CO)₃ → Mo(cht)(CO)₂* + CO*", "doubts": ["Some of these results are doubtful; see the notes after them."], "sort": "scission of its Mo–CO bond", "lengths_at_its_top_Å": {"Mo–C, parting": 2.58}, "bader_charge_of_the_gas's_atoms_at_its_end_e": -3.26, "reaction_energy_eV": {"r²SCAN+rVV10": -6.26, "rev-vdW-DF2": -5.57, "optB88-vdW": -5.29, "spread": "0.97 eV (15%)"}, "vibrations": "calculated", "log10_prefactor_per_second_at_250_C": 12.4, "notes_on_the_results": {"doubts": ["By r²SCAN+rVV10 at 250 °C its product mostly falls back, so its rate rests on the assumed further step, and would be higher if that is quicker, as when its parts move apart on the metal or one of them desorbs.", "One of its bonds parts where no saddle was located, so its saddle is that of another stage.", "Its reaction energy is that of a lower form of the product, to which no way was calculated."]}}, "notes_on_the_results": {"doubts": ["The bound molecule has a bond far longer than in the gas (Mo–C, by 48%), so it's only loosely called whole. Its binding, and the barriers that count from it, are those of a molecule that has already opened or partly come apart."]}}}, "inhibitor_on_the_clean_surfaces": {"Mo(110)": {"cell": "1.12 nm², 64 atoms before the gas, 3×3 k-points and 540 eV", "doubts": ["Some of these results are doubtful; see the notes after them."], "whole_molecule": {"held_by": "1 bond between its C and the face's Mo and 4 bonds between its O and the face's Mo", "shortest_distances_Å": {"its C to the face's Mo": 2.16, "its O to the face's Mo": 2.13}, "its_most_stretched_bond": "C–O, by 20%", "bader_charge_of_the_bound_molecule_e": -1.01, "binding_energy_eV": {"r²SCAN+rVV10": -1.94, "rev-vdW-DF2": -1.69, "optB88-vdW": -1.72, "spread": "0.25 eV (13%)"}, "vibrations": "calculated", "desorption": {"log10_prefactor_per_second_at_250_C": 18.7, "log10_rate_constant_per_second": {"r²SCAN+rVV10": [-4.0, 0.3, 3.3], "rev-vdW-DF2": [-1.0, 2.8, 5.3], "optB88-vdW": [-1.4, 2.5, 5.1], "spread": [3.0, 2.5, 2.0]}}}, "fastest_reaction_by_r²SCAN+rVV10_at_250_C": {"equation": "AcOH → C₂H₃O* + O* + H*, in which further bonds part too", "sort": "scission of its O–H bond", "lengths_at_its_top_Å": {"O–H, parting": 1.26}, "bader_charge_of_the_gas's_atoms_at_its_end_e": -2.68, "vibrations": "calculated", "log10_prefactor_per_second_at_250_C": 13.1, "notes_on_the_results": {"doubts": ["Bonds other than its own changed too, and the energies include that."]}}, "other_reactions": [{"equation": "AcOH → C₂H₃O₂* + H*, by C–H scission", "doubts": ["Some of these results are doubtful; see the notes after them."], "notes_on_the_results": {"doubts": ["Its reaction energy is that of a lower form of the product, to which no way was calculated."]}}], "notes_on_the_results": {"doubts": ["The bound molecule has a bond far longer than in the gas (C–O, by 20%), so it's only loosely called whole."]}}, "Si₃N₄": {"cell": "1.16 nm², 105 atoms before the gas, 1×1 k-points and 540 eV", "whole_molecule": {"held_by": "1 hydrogen bond between its H and the face's N and 2 hydrogen bonds between its O and the face's H", "shortest_distances_Å": {"its H to the face's N": 1.56, "its O to the face's H": 1.89}, "its_most_stretched_bond": "O–H, by 8%", "bader_charge_of_the_bound_molecule_e": -0.1, "binding_energy_eV": {"rev-vdW-DF2": -0.93, "optB88-vdW": -1.04, "HSE06-D3(BJ)": -1.05, "ωB97M-V": -0.95}, "vibrations": "calculated", "desorption": {"log10_prefactor_per_second_at_250_C": 18.2, "log10_rate_constant_per_second": {"r²SCAN+rVV10": [6.9, 9.0, 10.5], "rev-vdW-DF2": [7.9, 9.9, 11.2], "optB88-vdW": [6.6, 8.9, 10.3], "HSE06-D3(BJ)": [6.5, 8.8, 10.3], "ωB97M-V": [7.8, 9.8, 11.1], "spread": [1.4, 1.1, 0.9]}}}, "fastest_reaction_by_r²SCAN+rVV10_at_250_C": {"equation": "NH₂* + AcOH → OAc* + NH₃", "doubts": ["Some of these results are doubtful; see the notes after them."], "sort": "condensation of its O–H with the face's N–H group", "lengths_at_its_top_Å": {"O–H, parting": 1.55, "H–N, forming": 1.07, "Si–O, forming": 2.17}, "reaction_energy_with_the_by_product_in_the_gas_eV": {"r²SCAN+rVV10": -0.68, "rev-vdW-DF2": -0.58, "optB88-vdW": -0.68, "HSE06-D3(BJ)": -0.63, "ωB97M-V": -0.69, "spread": "0.11 eV (16%)"}, "desorption_barrier_of_the_by_product_eV": {"r²SCAN+rVV10": 0.33, "rev-vdW-DF2": 0.28, "optB88-vdW": 0.34, "HSE06-D3(BJ)": 0.29, "ωB97M-V": 0.34, "spread": "0.06 eV (18%)"}, "vibrations": "calculated and estimated", "log10_prefactor_per_second_at_250_C": 13.3, "notes_on_the_results": {"doubts": ["Its top has no imaginary vibration among the atoms that were moved, so it's very flat, or needs more of the face to move."]}}, "other_reactions": [{"equation": "AcOH → OAc* + H*, by O–H scission, opening one of the face's Si–N bonds", "notes_on_the_results": {"doubts": ["At 250 °C its product mostly falls back."]}}]}}, "inhibitor_layers": {"Mo(110)": {"form": "a layer of C₂H₃O and O from AcOH, held by C–Mo and O–Mo bonds (AcOH → C₂H₃O* + O* + ½ H₂)", "doubts": ["Some of these results are doubtful; see the notes after them."], "molecules_in_the_cell": 6, "molecules_per_nm2": 3.9, "height_Å": 3.7, "bonds_to_the_face_of_its_largest_fragment": {"C–Mo": {"for_each_molecule": 2.8, "mean_Å": 2.27}, "O–Mo": {"for_each_molecule": 2.7, "mean_Å": 2.21}}, "share_of_the_face_hidden_from_above": 0.85, "widest_opening_from_above_Å": 1.7, "widest_opening_with_one_missing_Å": 2.7, "energy_of_adding_the_first_eV": {"r²SCAN+rVV10": -3.98, "rev-vdW-DF2": -3.7, "optB88-vdW": -3.73, "spread": "0.28 eV (7%)"}, "loss_by_heat": {"equation": "C₂H₃O* → CH₃* + CO*", "doubts": ["An acid's layer on a metal may also decompose by C–O or C–H scission, which wasn't searched, and so may go far sooner than this.", "Some of these results are doubtful; see the notes after them."], "vibrations": "calculated and estimated", "notes_on_the_results": {"doubts": ["By r²SCAN+rVV10 at 250 °C its product mostly falls back, so its rate of crossing is an upper limit on its decomposing by this path.", "In C₂H₃O* → CH₃* + CO* nothing was followed to the gas. Its products lie where the path ended, which may be far above their lowest places. So the molecule may decompose nearly as fast as it crosses that top."]}}, "loss_by_H₂": {"equation": "C₂H₃O* + H₂ → C₂H₄O + H*", "doubts": ["Some of these results are doubtful; see the notes after them."], "note": "In r²SCAN+rVV10 its top is crossed far faster than this, and the rate is set by the escape of what leaves.", "vibrations": "calculated", "notes_on_the_results": {"doubts": ["The layer is crowded, in that its weakest molecule gains 1.1 eV less than a lone one in r²SCAN+rVV10. Any one molecule's loss can relieve that, so a fast loss may only thin the layer."]}}, "notes_on_the_results": {"doubts": ["A lone molecule's first product reacted further as DFT relaxed it, and the layer is of what it became. In a crowded layer that might not happen."]}}, "Si₃N₄": {"form": "a layer of C₂H₃O₂ from AcOH, held by O–Si bonds, in place of some of the face's NH₂ (AcOH + NH₂* → C₂H₃O₂* + NH₃)", "molecules_in_the_cell": 5, "molecules_per_nm2": 4.3, "height_Å": 2.9, "bonds_to_the_face": {"O–Si": {"for_each_molecule": 1.0, "mean_Å": 1.67}}, "hydrogen_bonds": {"the face's N–H to its O": {"for_each_molecule": 0.6, "mean_Å": 2.16}}, "share_of_the_face_hidden_from_above": 0.73, "widest_opening_from_above_Å": 3.4, "widest_opening_with_one_missing_Å": 3.4, "face's_protons_left_in_the_cell": {"N–H": 5}, "energy_of_adding_the_first_eV": {"r²SCAN+rVV10": -0.74, "rev-vdW-DF2": -0.68, "optB88-vdW": -0.79, "HSE06-D3(BJ)": -0.7, "ωB97M-V": -0.77, "spread": "0.11 eV (15%)"}, "loss_by_heat": {"equation": "C₂H₃O₂* + H* → AcOH", "doubts": ["Some of these results are doubtful; see the notes after them."], "note": "In r²SCAN+rVV10 its top is crossed far faster than this, and the rate is set by the escape of what leaves.", "reaction_energy_with_the_by_product_adsorbed_eV": {"r²SCAN+rVV10": 1.95, "rev-vdW-DF2": 1.85, "optB88-vdW": 1.94, "HSE06-D3(BJ)": 1.97, "ωB97M-V": 2.05, "spread": "0.20 eV (10%)"}, "reaction_energy_with_the_by_product_in_the_gas_eV": {"r²SCAN+rVV10": 4.13, "rev-vdW-DF2": 3.84, "optB88-vdW": 4.05, "HSE06-D3(BJ)": 4.16, "ωB97M-V": 4.24, "spread": "0.40 eV (10%)"}, "vibrations": "calculated", "notes_on_the_results": {"doubts": ["One of its bonds parts where no saddle was located, so its saddle is that of another stage.", "Its saddle is very loose, or another motion's.", "The layer is crowded, in that its weakest molecule gains 0.3 eV less than a lone one in r²SCAN+rVV10. Any one molecule's loss can relieve that, so a fast loss may only thin the layer."]}}, "loss_by_H₂": {"equation": "C₂H₃O₂* + H₂ → AcOH + H*", "doubts": ["Some of these results are doubtful; see the notes after them."], "vibrations": "calculated", "notes_on_the_results": {"doubts": ["The layer is crowded, in that its weakest molecule gains 0.3 eV less than a lone one in r²SCAN+rVV10. Any one molecule's loss can relieve that, so a fast loss may only thin the layer."]}}}}, "precursor_on_a_full_layer": {"Mo(110)": {"note": "These take the layer as given, though r²SCAN+rVV10 doesn't show it to stay at 250 or 350 °C.", "cell": "1.54 nm², with 130 atoms in the slab and its layer, 2×2 k-points and a cutoff of 540 eV", "whole_molecule": {"held_by": "no bond or hydrogen bond, going by distances", "shortest_distances_Å": {"its H to an inhibitor's O": 2.32}, "height_of_its_Mo_above_the_undisturbed_layer's_highest_heavy_atom_Å": 2.2, "bader_charge_of_the_bound_molecule_e": -0.03, "binding_energy_eV": {"r²SCAN+rVV10": -0.83, "rev-vdW-DF2": -0.67, "optB88-vdW": -0.93, "spread": "0.26 eV (31%)"}, "vibrations": "estimated", "desorption": {"log10_prefactor_per_second_at_250_C": 17.9, "log10_rate_constant_per_second": {"r²SCAN+rVV10": [9.4, 11.0, 12.1], "rev-vdW-DF2": [11.3, 12.6, "at once"], "optB88-vdW": [8.1, 10.0, 11.3], "spread": [3.2, 2.6, null]}}}}, "Si₃N₄": {"cell": "1.16 nm², with 125 atoms in the slab and its layer, 1×1 k-points and a cutoff of 540 eV", "not_searched": ["The clean face's reaction N–H* + Mo(cht)(CO)₃ → N–Mo(CO)₃(cht·H)* wasn't searched here.", "The products of loss of its CO to the gas didn't keep their bonds as DFT relaxed them."], "whole_molecule": {"held_by": "no bond or hydrogen bond, going by distances", "shortest_distances_Å": {"its H to an inhibitor's O": 2.34}, "height_of_its_Mo_above_the_undisturbed_layer's_highest_heavy_atom_Å": 1.8, "bader_charge_of_the_bound_molecule_e": 0.0, "binding_energy_eV": {"r²SCAN+rVV10": -0.88, "rev-vdW-DF2": -0.76, "optB88-vdW": -1.07, "HSE06-D3(BJ)": -0.88, "ωB97M-V": -0.96, "spread": "0.31 eV (35%)"}, "vibrations": "estimated", "desorption": {"log10_prefactor_per_second_at_250_C": 17.9, "log10_rate_constant_per_second": {"r²SCAN+rVV10": [8.8, 10.6, 11.8], "rev-vdW-DF2": [10.2, 11.7, 12.7], "optB88-vdW": [6.5, 8.7, 10.2], "HSE06-D3(BJ)": [8.8, 10.5, 11.7], "ωB97M-V": [7.8, 9.8, 11.1], "spread": [3.7, 3.0, 2.5]}}}, "fastest_reaction_by_r²SCAN+rVV10_at_250_C": {"equation": "[C₂H₃O₂]* + Mo(cht)(CO)₃ → [C₂H₃O₂]Mo(cht)(CO)₂* + CO, where the inhibitor's group is in square brackets", "doubts": ["Some of these results are doubtful; see the notes after them."], "sort": "an attack at a lone pair of the inhibitor's O", "lengths_at_its_top_Å": {"Mo–C, parting": 2.71, "Mo–O, forming": 2.38}, "reaction_energy_with_the_by_product_in_the_gas_eV": {"r²SCAN+rVV10": 0.8, "rev-vdW-DF2": 0.86, "optB88-vdW": 0.6, "HSE06-D3(BJ)": 0.73, "ωB97M-V": 0.48, "spread": "0.38 eV (48%)"}, "vibrations": "calculated and estimated", "log10_prefactor_per_second_at_250_C": 13.1, "notes_on_the_results": {"doubts": ["Its saddle wasn't followed down to the reactants and the products."]}}}}, "precursor_on_a_layer_with_one_molecule_missing": {"Mo(110)": {"note": "These take the layer as given, though r²SCAN+rVV10 doesn't show it to stay at 250 or 350 °C.", "cell": "1.54 nm², with 123 atoms in the slab and its layer, 2×2 k-points and a cutoff of 540 eV", "doubts": ["Some of these results are doubtful; see the notes after them."], "not_searched": ["No further reaction was searched, since in the learned potential the precursor reacts freely with the face itself."], "whole_molecule": {"held_by": "bonding of its C to the face's Mo, bonding of its O to the face's Mo and bonding of its Mo to the face's Mo", "shortest_distances_Å": {"its O to the face's Mo": 2.1, "its C to the face's Mo": 2.07}, "height_of_its_Mo_above_the_undisturbed_layer's_highest_heavy_atom_Å": -0.1, "bader_charge_of_the_bound_molecule_e": -1.67, "binding_energy_eV": {"r²SCAN+rVV10": -1.82, "rev-vdW-DF2": -1.41, "optB88-vdW": -1.39, "spread": "0.43 eV (24%)"}, "vibrations": "estimated", "desorption": {"log10_prefactor_per_second_at_250_C": 20.8, "log10_rate_constant_per_second": {"r²SCAN+rVV10": [-0.7, 3.5, 6.2], "rev-vdW-DF2": [4.2, 7.4, 9.5], "optB88-vdW": [4.5, 7.7, 9.8], "spread": [5.2, 4.2, 3.6]}}}, "fastest_reaction_by_r²SCAN+rVV10_at_250_C": {"equation": "Mo(cht)(CO)₃ → Mo(cht)(CO)₂* + CO*", "doubts": ["Some of these results are doubtful; see the notes after them."], "sort": "scission of its Mo–CO bond", "lengths_at_its_top_Å": {"Mo–C, parting": 2.7}, "reaction_energy_eV": {"r²SCAN+rVV10": -1.92, "rev-vdW-DF2": -1.46, "optB88-vdW": -1.41, "spread": "0.51 eV (27%)"}, "vibrations": "estimated", "log10_prefactor_per_second_at_250_C": 12.3, "notes_on_the_results": {"doubts": ["By r²SCAN+rVV10 at 250 °C its product mostly falls back, so its rate rests on the assumed further step, and would be higher if that is quicker, as when its parts move apart on the metal or one of them desorbs.", "Its own way in had a hump, which isn't counted, since in the learned potential another pose gets to the face more easily. No path between the two was searched.", "The search took the layer to a lower form. Relaxed alone in r²SCAN+rVV10, it lies 0.08 eV lower for the reaction's top and 0.08 eV lower for the products on the surface, and those energies count from it. No barrier to the layer's change was calculated."]}}, "notes_on_the_results": {"doubts": ["The search took the layer to a lower form. Relaxed alone in r²SCAN+rVV10, it lies 0.08 eV lower for the bound precursor, and that energy counts from it. No barrier to the layer's change was calculated."]}}, "Si₃N₄": {"cell": "1.16 nm², with 121 atoms in the slab and its layer, 1×1 k-points and a cutoff of 540 eV", "not_searched": ["The clean face's reaction N–H* + Mo(cht)(CO)₃ → N–Mo(CO)₃(cht·H)* wasn't searched here."], "whole_molecule": {"held_by": "no bond or hydrogen bond, going by distances", "shortest_distances_Å": {"its O to an inhibitor's H": 2.38}, "height_of_its_Mo_above_the_undisturbed_layer's_highest_heavy_atom_Å": 1.3, "bader_charge_of_the_bound_molecule_e": -0.01, "binding_energy_eV": {"r²SCAN+rVV10": -0.86, "rev-vdW-DF2": -0.74, "optB88-vdW": -1.06, "HSE06-D3(BJ)": -0.89, "ωB97M-V": -0.96, "spread": "0.32 eV (37%)"}, "vibrations": "estimated", "desorption": {"log10_prefactor_per_second_at_250_C": 17.9, "log10_rate_constant_per_second": {"r²SCAN+rVV10": [9.0, 10.8, 11.9], "rev-vdW-DF2": [10.4, 11.9, 12.8], "optB88-vdW": [6.7, 8.8, 10.3], "HSE06-D3(BJ)": [8.6, 10.4, 11.6], "ωB97M-V": [7.9, 9.8, 11.1], "spread": [3.7, 3.1, 2.5]}}}, "fastest_reaction_by_r²SCAN+rVV10_at_250_C": {"equation": "[C₂H₃O₂]* + Mo(cht)(CO)₃ → [C₂H₃O₂]Mo(cht)(CO)₂* + CO, where the inhibitor's group is in square brackets", "doubts": ["Some of these results are doubtful; see the notes after them."], "sort": "an attack at a lone pair of the inhibitor's O", "lengths_at_its_top_Å": {"Mo–C, parting": 2.79, "Mo–O, forming": 2.38}, "reaction_energy_with_the_by_product_in_the_gas_eV": {"r²SCAN+rVV10": 0.41, "rev-vdW-DF2": 0.57, "optB88-vdW": 0.26, "HSE06-D3(BJ)": 0.4, "ωB97M-V": 0.06, "spread": "0.51 eV (124%)"}, "desorption_barrier_of_the_by_product_eV": {"r²SCAN+rVV10": 0.23, "rev-vdW-DF2": 0.2, "optB88-vdW": 0.28, "HSE06-D3(BJ)": 0.23, "ωB97M-V": 0.24, "spread": "0.08 eV (35%)"}, "vibrations": "calculated and estimated", "log10_prefactor_per_second_at_250_C": 12.7, "notes_on_the_results": {"doubts": ["Its saddle wasn't followed down to the reactants and the products."]}}, "other_reactions": [{"equation": "Mo(cht)(CO)₃ → Mo(cht)(CO)₂* + CO", "r²SCAN+rVV10": {"reaction_energy_with_the_by_product_in_the_gas_eV": 0.88}}]}}}